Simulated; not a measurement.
{"series": "A film of tetragonal (P4mm) PbTiO₃ (001), 21 cation planes thick, ending in TiO₂, at the polar bulk's lattice, between two like electrodes", "what_changes": "both electrodes", "about": "These values are gathered from the members' own records, and the series may have further members that aren't given here. A pair of members is compared in the methods that have both. The methods disagree on it if two put it in opposite orders, each by more than any stated margin, and it's otherwise too close to tell if one is within that margin. Signs are counted likewise. A percentage is null where the mean size is within the margin. Agreement between methods doesn't show that they're right.", "quantities": [{"quantity": "the electron barrier at the top electrode, with the polarisation pointing towards it, with HSE06's band edges, in eV", "methods_and_checks": ["Each is a shorted, periodic stack at 0 K, relaxed in r²SCAN+rVV10 in VASP from one domain, with interfaces that the learned potential PET-MAD proposed. The other methods are single points on that structure. The electrodes are strained onto the film, by amounts and in cells that can differ between members. An alloy is one ordered arrangement. A stack with an electrode of pure Fe, Co or Ni has collinear spin, and any other has no spin, even if it's magnetic. A barrier is the distance from the Fermi level to the film's band edge, extrapolated to its outermost cations along the straight line of the electrostatic potential at its middle's atoms, whose slope is the field. In a polar (001) fluorite that line is fitted with a tail from each face, which falls to 31% a plane, so its field is the one that the middle would have without the faces' distortions. The values with HSE06's edges are r²SCAN+rVV10's, moved by HSE06's shift of the edge in the film's bulk, so for one bulk their changes are r²SCAN+rVV10's own. These ideal interfaces miss our marks against measured ones, which are rough, oxidised and full of defects. Our 52 barriers with HSE06's edges are a mean of 0.6 eV (28%) off, counting three that we couldn't calculate as wholly wrong, and their changes between electrodes 0.47 eV (94%), with 71% of signs right. In GaN the Fermi level always came out too near the valence band, by up to 1.2 eV. In our own tests, HSE06 in the whole stack differed from its edges alone by a mean of 0.15 eV, and by up to 0.7 (25%). An electrode twice as thick moved two stacks' barriers by up to 0.07 eV (3%), and Quantum ESPRESSO matched VASP's PBEsol barriers to a mean of 0.01 eV (under 1%). Faces of nearly the same energy can have very different barriers, and the search can miss a lower one. Between HfO₂, Hf₀.₅Zr₀.₅O₂ and ZrO₂ on one electrode, beyond the usual shift between those films, 30% of the barriers differed by over 0.25 eV (14% of their mean), and the worst by 2.5 eV, which can reverse the change on switching. So such a difference may come from the face that was found, and not from the film or electrode."], "members": [{"member": "Pt(001)", "note": "Its cell has 15 Å², with an electrode strained by up to 1%. It has doubts on a band edge that may pin a lower method.", "HSE06's edges on r²SCAN+rVV10's line-up": 0.95}, {"member": "SrO-ended SrRuO₃(001)", "note": "Its cell has 15 Å², with an electrode strained by up to 1%. It has doubts on the k-mesh and spin. "}]}, {"quantity": "the electron barrier at the top electrode, with the polarisation pointing towards it, in eV", "methods_and_checks": ["Each is a shorted, periodic stack at 0 K, relaxed in r²SCAN+rVV10 in VASP from one domain, with interfaces that the learned potential PET-MAD proposed. The other methods are single points on that structure. The electrodes are strained onto the film, by amounts and in cells that can differ between members. An alloy is one ordered arrangement. A stack with an electrode of pure Fe, Co or Ni has collinear spin, and any other has no spin, even if it's magnetic. A barrier is the distance from the Fermi level to the film's band edge, extrapolated to its outermost cations along the straight line of the electrostatic potential at its middle's atoms, whose slope is the field. In a polar (001) fluorite that line is fitted with a tail from each face, which falls to 31% a plane, so its field is the one that the middle would have without the faces' distortions. These ideal interfaces miss our marks against measured ones, which are rough, oxidised and full of defects. Our 52 barriers with HSE06's edges are a mean of 0.6 eV (28%) off, counting three that we couldn't calculate as wholly wrong, and their changes between electrodes 0.47 eV (94%), with 71% of signs right. In GaN the Fermi level always came out too near the valence band, by up to 1.2 eV. In our own tests, HSE06 in the whole stack differed from its edges alone by a mean of 0.15 eV, and by up to 0.7 (25%). An electrode twice as thick moved two stacks' barriers by up to 0.07 eV (3%), and Quantum ESPRESSO matched VASP's PBEsol barriers to a mean of 0.01 eV (under 1%). Faces of nearly the same energy can have very different barriers, and the search can miss a lower one. Between HfO₂, Hf₀.₅Zr₀.₅O₂ and ZrO₂ on one electrode, beyond the usual shift between those films, 30% of the barriers differed by over 0.25 eV (14% of their mean), and the worst by 2.5 eV, which can reverse the change on switching. So such a difference may come from the face that was found, and not from the film or electrode."], "members": [{"member": "Pt(001)", "note": "Its cell has 15 Å², with an electrode strained by up to 1%. It has doubts on a band edge that may pin a lower method.", "r²SCAN+rVV10": 0.43, "PBEsol": 0.25, "LDA": 0.2, "RPBE": 0.28, "TASK": 0.58}, {"member": "SrO-ended SrRuO₃(001)", "note": "Its cell has 15 Å², with an electrode strained by up to 1%. It has doubts on the k-mesh and spin. ", "r²SCAN+rVV10": -0.18, "PBEsol": -0.23, "LDA": -0.24, "RPBE": -0.22, "TASK": -0.13}], "agreement": {"margin": 0.05, "all methods": {"on_each_member's_sign": {"agree": 2, "disagree": 0}, "on_each_pair's_order": {"disagree": 0}}, "PBEsol against r²SCAN+rVV10": {"on_each_member's_sign": {"agree": 2, "disagree": 0}, "on_each_pair's_order": {"disagree": 0}, "mean_difference": -0.115, "mean_absolute_difference_as_percent_of_the_mean_size": 37.7, "mean_absolute_difference_in_changes_between_members_as_percent_of_their_mean_size": 21.3}, "LDA against r²SCAN+rVV10": {"on_each_member's_sign": {"agree": 2, "disagree": 0}, "on_each_pair's_order": {"disagree": 0}, "mean_difference": -0.145, "mean_absolute_difference_as_percent_of_the_mean_size": 47.5, "mean_absolute_difference_in_changes_between_members_as_percent_of_their_mean_size": 27.9}, "RPBE against r²SCAN+rVV10": {"on_each_member's_sign": {"agree": 2, "disagree": 0}, "on_each_pair's_order": {"disagree": 0}, "mean_difference": -0.095, "mean_absolute_difference_as_percent_of_the_mean_size": 31.1, "mean_absolute_difference_in_changes_between_members_as_percent_of_their_mean_size": 18.0}, "TASK against r²SCAN+rVV10": {"on_each_member's_sign": {"agree": 2, "disagree": 0}, "on_each_pair's_order": {"disagree": 0}, "mean_difference": 0.1, "mean_absolute_difference_as_percent_of_the_mean_size": 32.8, "mean_absolute_difference_in_changes_between_members_as_percent_of_their_mean_size": 16.4}}}, {"quantity": "the electron barrier at the top electrode, with the polarisation pointing away from it, with HSE06's band edges, in eV", "methods_and_checks": ["Each is a shorted, periodic stack at 0 K, relaxed in r²SCAN+rVV10 in VASP from one domain, with interfaces that the learned potential PET-MAD proposed. The other methods are single points on that structure. The electrodes are strained onto the film, by amounts and in cells that can differ between members. An alloy is one ordered arrangement. A stack with an electrode of pure Fe, Co or Ni has collinear spin, and any other has no spin, even if it's magnetic. A barrier is the distance from the Fermi level to the film's band edge, extrapolated to its outermost cations along the straight line of the electrostatic potential at its middle's atoms, whose slope is the field. In a polar (001) fluorite that line is fitted with a tail from each face, which falls to 31% a plane, so its field is the one that the middle would have without the faces' distortions. The values with HSE06's edges are r²SCAN+rVV10's, moved by HSE06's shift of the edge in the film's bulk, so for one bulk their changes are r²SCAN+rVV10's own. These ideal interfaces miss our marks against measured ones, which are rough, oxidised and full of defects. Our 52 barriers with HSE06's edges are a mean of 0.6 eV (28%) off, counting three that we couldn't calculate as wholly wrong, and their changes between electrodes 0.47 eV (94%), with 71% of signs right. In GaN the Fermi level always came out too near the valence band, by up to 1.2 eV. In our own tests, HSE06 in the whole stack differed from its edges alone by a mean of 0.15 eV, and by up to 0.7 (25%). An electrode twice as thick moved two stacks' barriers by up to 0.07 eV (3%), and Quantum ESPRESSO matched VASP's PBEsol barriers to a mean of 0.01 eV (under 1%). Faces of nearly the same energy can have very different barriers, and the search can miss a lower one. Between HfO₂, Hf₀.₅Zr₀.₅O₂ and ZrO₂ on one electrode, beyond the usual shift between those films, 30% of the barriers differed by over 0.25 eV (14% of their mean), and the worst by 2.5 eV, which can reverse the change on switching. So such a difference may come from the face that was found, and not from the film or electrode."], "members": [{"member": "Pt(001)", "note": "Its cell has 15 Å², with an electrode strained by up to 1%. It has doubts on a band edge that may pin a lower method.", "HSE06's edges on r²SCAN+rVV10's line-up": 1.41}, {"member": "SrO-ended SrRuO₃(001)", "note": "Its cell has 15 Å², with an electrode strained by up to 1%. It has doubts on the k-mesh and spin. ", "HSE06's edges on r²SCAN+rVV10's line-up": 2.11}]}, {"quantity": "the electron barrier at the top electrode, with the polarisation pointing away from it, in eV", "methods_and_checks": ["Each is a shorted, periodic stack at 0 K, relaxed in r²SCAN+rVV10 in VASP from one domain, with interfaces that the learned potential PET-MAD proposed. The other methods are single points on that structure. The electrodes are strained onto the film, by amounts and in cells that can differ between members. An alloy is one ordered arrangement. A stack with an electrode of pure Fe, Co or Ni has collinear spin, and any other has no spin, even if it's magnetic. A barrier is the distance from the Fermi level to the film's band edge, extrapolated to its outermost cations along the straight line of the electrostatic potential at its middle's atoms, whose slope is the field. In a polar (001) fluorite that line is fitted with a tail from each face, which falls to 31% a plane, so its field is the one that the middle would have without the faces' distortions. These ideal interfaces miss our marks against measured ones, which are rough, oxidised and full of defects. Our 52 barriers with HSE06's edges are a mean of 0.6 eV (28%) off, counting three that we couldn't calculate as wholly wrong, and their changes between electrodes 0.47 eV (94%), with 71% of signs right. In GaN the Fermi level always came out too near the valence band, by up to 1.2 eV. In our own tests, HSE06 in the whole stack differed from its edges alone by a mean of 0.15 eV, and by up to 0.7 (25%). An electrode twice as thick moved two stacks' barriers by up to 0.07 eV (3%), and Quantum ESPRESSO matched VASP's PBEsol barriers to a mean of 0.01 eV (under 1%). Faces of nearly the same energy can have very different barriers, and the search can miss a lower one. Between HfO₂, Hf₀.₅Zr₀.₅O₂ and ZrO₂ on one electrode, beyond the usual shift between those films, 30% of the barriers differed by over 0.25 eV (14% of their mean), and the worst by 2.5 eV, which can reverse the change on switching. So such a difference may come from the face that was found, and not from the film or electrode."], "members": [{"member": "Pt(001)", "note": "Its cell has 15 Å², with an electrode strained by up to 1%. It has doubts on a band edge that may pin a lower method.", "r²SCAN+rVV10": 0.89, "PBEsol": 0.7, "LDA": 0.65, "RPBE": 0.74, "TASK": 1.12}, {"member": "SrO-ended SrRuO₃(001)", "note": "Its cell has 15 Å², with an electrode strained by up to 1%. It has doubts on the k-mesh and spin. ", "r²SCAN+rVV10": 1.59, "PBEsol": 1.23, "LDA": 1.18, "RPBE": 1.3, "TASK": 1.84}], "agreement": {"margin": 0.05, "all methods": {"on_each_member's_sign": {"agree": 2, "disagree": 0}, "on_each_pair's_order": {"disagree": 0}}, "PBEsol against r²SCAN+rVV10": {"on_each_member's_sign": {"agree": 2, "disagree": 0}, "on_each_pair's_order": {"disagree": 0}, "mean_difference": -0.275, "mean_absolute_difference_as_percent_of_the_mean_size": 22.2, "mean_absolute_difference_in_changes_between_members_as_percent_of_their_mean_size": 24.3}, "LDA against r²SCAN+rVV10": {"on_each_member's_sign": {"agree": 2, "disagree": 0}, "on_each_pair's_order": {"disagree": 0}, "mean_difference": -0.325, "mean_absolute_difference_as_percent_of_the_mean_size": 26.2, "mean_absolute_difference_in_changes_between_members_as_percent_of_their_mean_size": 24.3}, "RPBE against r²SCAN+rVV10": {"on_each_member's_sign": {"agree": 2, "disagree": 0}, "on_each_pair's_order": {"disagree": 0}, "mean_difference": -0.22, "mean_absolute_difference_as_percent_of_the_mean_size": 17.7, "mean_absolute_difference_in_changes_between_members_as_percent_of_their_mean_size": 20.0}, "TASK against r²SCAN+rVV10": {"on_each_member's_sign": {"agree": 2, "disagree": 0}, "on_each_pair's_order": {"disagree": 0}, "mean_difference": 0.24, "mean_absolute_difference_as_percent_of_the_mean_size": 19.4, "mean_absolute_difference_in_changes_between_members_as_percent_of_their_mean_size": 2.9}}}, {"quantity": "the upward polarisation in the film's middle, as a share of the bulk's at the same strain, after relaxing from the upward state", "methods_and_checks": ["Each is a shorted, periodic stack at 0 K, relaxed in r²SCAN+rVV10 in VASP from one domain, with interfaces that the learned potential PET-MAD proposed. The other methods are single points on that structure. The electrodes are strained onto the film, by amounts and in cells that can differ between members. An alloy is one ordered arrangement. A stack with an electrode of pure Fe, Co or Ni has collinear spin, and any other has no spin, even if it's magnetic. The barriers' changes on switching also miss our mark. Eight are a mean of 0.7 eV (130%) from measured ones, which is worse than guessing no change. SrRuO₃'s screening length on BaTiO₃ is 2.1 and 3.4 times two measured ones. An electrode twice as thick moved two stacks' changes by 0.05 eV (14 and 10%). Faces of nearly the same energy can have very different barriers, and the search can miss a lower one. Between HfO₂, Hf₀.₅Zr₀.₅O₂ and ZrO₂ on one electrode, beyond the usual shift between those films, 30% of the barriers differed by over 0.25 eV (14% of their mean), and the worst by 2.5 eV, which can reverse the change on switching. So such a difference may come from the face that was found, and not from the film or electrode."], "members": [{"member": "Pt(001)", "note": "Its cell has 15 Å², with an electrode strained by up to 1%. It has doubts on a band edge that may pin a lower method.", "r²SCAN+rVV10": 0.96}, {"member": "SrO-ended SrRuO₃(001)", "note": "Its cell has 15 Å², with an electrode strained by up to 1%. It has doubts on the k-mesh and spin. ", "r²SCAN+rVV10": 0.58}]}, {"quantity": "the top electrode's electron barrier with the polarisation pointing away from it, less that with it pointing towards it, in eV", "methods_and_checks": ["Each is a shorted, periodic stack at 0 K, relaxed in r²SCAN+rVV10 in VASP from one domain, with interfaces that the learned potential PET-MAD proposed. The other methods are single points on that structure. The electrodes are strained onto the film, by amounts and in cells that can differ between members. An alloy is one ordered arrangement. A stack with an electrode of pure Fe, Co or Ni has collinear spin, and any other has no spin, even if it's magnetic. A barrier is the distance from the Fermi level to the film's band edge, extrapolated to its outermost cations along the straight line of the electrostatic potential at its middle's atoms, whose slope is the field. In a polar (001) fluorite that line is fitted with a tail from each face, which falls to 31% a plane, so its field is the one that the middle would have without the faces' distortions. A cubic electrode on a perovskite starts from one registry in both polarities, and otherwise each polarity has its own lowest interfaces. A change in their bonding can outweigh the imperfect screening, and reverse the sign. The barriers' changes on switching also miss our mark. Eight are a mean of 0.7 eV (130%) from measured ones, which is worse than guessing no change. SrRuO₃'s screening length on BaTiO₃ is 2.1 and 3.4 times two measured ones. An electrode twice as thick moved two stacks' changes by 0.05 eV (14 and 10%). Faces of nearly the same energy can have very different barriers, and the search can miss a lower one. Between HfO₂, Hf₀.₅Zr₀.₅O₂ and ZrO₂ on one electrode, beyond the usual shift between those films, 30% of the barriers differed by over 0.25 eV (14% of their mean), and the worst by 2.5 eV, which can reverse the change on switching. So such a difference may come from the face that was found, and not from the film or electrode."], "members": [{"member": "Pt(001)", "note": "Its cell has 15 Å², with an electrode strained by up to 1%. It has doubts on a band edge that may pin a lower method.", "r²SCAN+rVV10": 0.46, "PBEsol": 0.46, "LDA": 0.46, "RPBE": 0.46, "TASK": 0.54}, {"member": "SrO-ended SrRuO₃(001)", "note": "Its cell has 15 Å², with an electrode strained by up to 1%. It has doubts on the k-mesh and spin. "}]}, {"quantity": "the top electrode's effective screening length, in Å", "methods_and_checks": ["Each is a shorted, periodic stack at 0 K, relaxed in r²SCAN+rVV10 in VASP from one domain, with interfaces that the learned potential PET-MAD proposed. The other methods are single points on that structure. The electrodes are strained onto the film, by amounts and in cells that can differ between members. An alloy is one ordered arrangement. A stack with an electrode of pure Fe, Co or Ni has collinear spin, and any other has no spin, even if it's magnetic. A barrier is the distance from the Fermi level to the film's band edge, extrapolated to its outermost cations along the straight line of the electrostatic potential at its middle's atoms, whose slope is the field. In a polar (001) fluorite that line is fitted with a tail from each face, which falls to 31% a plane, so its field is the one that the middle would have without the faces' distortions. The effective screening length is ε₀ times the barrier's change on switching, over the displacement field's. A cubic electrode on a perovskite starts from one registry in both polarities, and otherwise each polarity has its own lowest interfaces. A change in their bonding can outweigh the imperfect screening, and reverse the sign. The barriers' changes on switching also miss our mark. Eight are a mean of 0.7 eV (130%) from measured ones, which is worse than guessing no change. SrRuO₃'s screening length on BaTiO₃ is 2.1 and 3.4 times two measured ones. An electrode twice as thick moved two stacks' changes by 0.05 eV (14 and 10%). Faces of nearly the same energy can have very different barriers, and the search can miss a lower one. Between HfO₂, Hf₀.₅Zr₀.₅O₂ and ZrO₂ on one electrode, beyond the usual shift between those films, 30% of the barriers differed by over 0.25 eV (14% of their mean), and the worst by 2.5 eV, which can reverse the change on switching. So such a difference may come from the face that was found, and not from the film or electrode."], "members": [{"member": "Pt(001)", "note": "Its cell has 15 Å², with an electrode strained by up to 1%. It has doubts on a band edge that may pin a lower method.", "r²SCAN+rVV10": 0.023}, {"member": "SrO-ended SrRuO₃(001)", "note": "Its cell has 15 Å², with an electrode strained by up to 1%. It has doubts on the k-mesh and spin. "}]}, {"quantity": "the field along the polarisation, in MV/cm", "methods_and_checks": ["Each is a shorted, periodic stack at 0 K, relaxed in r²SCAN+rVV10 in VASP from one domain, with interfaces that the learned potential PET-MAD proposed. The other methods are single points on that structure. The electrodes are strained onto the film, by amounts and in cells that can differ between members. An alloy is one ordered arrangement. A stack with an electrode of pure Fe, Co or Ni has collinear spin, and any other has no spin, even if it's magnetic. A barrier is the distance from the Fermi level to the film's band edge, extrapolated to its outermost cations along the straight line of the electrostatic potential at its middle's atoms, whose slope is the field. In a polar (001) fluorite that line is fitted with a tail from each face, which falls to 31% a plane, so its field is the one that the middle would have without the faces' distortions. A cubic electrode on a perovskite starts from one registry in both polarities, and otherwise each polarity has its own lowest interfaces. A change in their bonding can outweigh the imperfect screening, and reverse the sign. The barriers' changes on switching also miss our mark. Eight are a mean of 0.7 eV (130%) from measured ones, which is worse than guessing no change. SrRuO₃'s screening length on BaTiO₃ is 2.1 and 3.4 times two measured ones. An electrode twice as thick moved two stacks' changes by 0.05 eV (14 and 10%). Faces of nearly the same energy can have very different barriers, and the search can miss a lower one. Between HfO₂, Hf₀.₅Zr₀.₅O₂ and ZrO₂ on one electrode, beyond the usual shift between those films, 30% of the barriers differed by over 0.25 eV (14% of their mean), and the worst by 2.5 eV, which can reverse the change on switching. So such a difference may come from the face that was found, and not from the film or electrode."], "members": [{"member": "Pt(001)", "note": "Its cell has 15 Å², with an electrode strained by up to 1%. It has doubts on a band edge that may pin a lower method.", "r²SCAN+rVV10": -1.11, "PBEsol": -1.1, "LDA": -1.1, "RPBE": -1.1, "TASK": -1.29}, {"member": "SrO-ended SrRuO₃(001)", "note": "Its cell has 15 Å², with an electrode strained by up to 1%. It has doubts on the k-mesh and spin. "}]}]}